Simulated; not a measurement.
{"material": "amorphous Al₅₀Si₅₀ oxide", "family": "silicate glasses and oxynitrides", "design": {"base": "Si", "second": "Al", "second_percent": 50, "third": null, "third_percent": 0, "fourth": null, "fourth_percent": 0, "nitrogen": 0}, "nominal_atomic_percent": {"Al": 18.18, "O": 63.64, "Si": 18.18}, "method": "One cell of this glass, which learned potentials quenched from the melt and DFT then relaxed. One cell's values scatter about the glass's. Springs kept the hot anions from pairing. So fast a quench leaves more disorder than a real glass has, and the composition may really crystallise or unmix. VASP then calculated the cells in r²SCAN+rVV10 at one k-point, without spin. A cell counts as relaxed if no force is over 0.15 eV/Å. A learned potential proposes how the ions follow a strain or a field, and directions in which it slides are pinned. That can leave one cell's modulus a fifth too high. The moduli are Voigt's averages, an upper bound. Neighbours are counted within 1.32 times the cation's usual distance to its three nearest anions, and their means are over the cations. The mean bond length averages each kind of bond's median. The formation energy is from the elements' crystals and molecules, whose runs had their own cutoff and k-meshes, with no correction. The electrons' responses are plain r²SCAN's. The spectrum is of independent electrons on a finer mesh, with the empty bands raised by HSE06's shift. Tauc's line is fitted where α is 30,000 to 200,000 per cm, and no gap is given where it ends well below the cells' lowest transitions. The index is at 633 nm, from ε∞ in a finite field, with that spectrum's dispersion.", "check_against_measurements": {"summary": "Against measurements on dense films and bulk glasses of oxides and oxynitrides, this method's mean error, and its root-mean-square error in a change, were: density 1% low and 5% (45 cases); Young's modulus 18% low and 21% (29 cases); index 1% high and 3% (34 cases); dielectric constant κ 3% low and 37% (76 cases); Tauc gap 13% low and 23% (31 cases, and 1 with no value). Over amorphous materials of all sorts, they were 1% high and 2% for 50 bond lengths, and 1% high and 13% for 53 coordination numbers. No formation energy or thermal conductivity was compared.", "properties": {"density": {"bar": "met", "least_change_taken_as_resolved": "12%"}, "Young's modulus": {"bar": "missed, with an error in a change of 21% (23% among films), against a bar of 11% and 64% for predicting no change", "least_change_taken_as_resolved": "26%"}, "refractive index": {"bar": "missed, with an error in a change of 4.1% among films, against a bar of 3.5% and 19% for predicting no change", "least_change_taken_as_resolved": "7%"}, "dielectric constant κ": {"bar": "missed, with an error in a change of 37% (45% among films), against a bar of 15% and 90% for predicting no change", "least_change_taken_as_resolved": "57%"}, "Tauc gap": {"bar": "missed, with an error in a change of 23%, against a bar of 9% and 39% for predicting no change", "least_change_taken_as_resolved": "26%"}, "mean bond length": {"bar": "missed, with an error in a change of 2.7% among films, against a bar of 2% and 22% for predicting no change", "least_change_taken_as_resolved": "4%"}, "mean coordination number": {"bar": "missed, with an error in a change of 13% (15% among films), against a bar of 10% and 69% for predicting no change", "least_change_taken_as_resolved": "17%"}}}, "atoms_in_the_cell": {"Al": 18, "O": 63, "Si": 18}, "density_g_per_cm3": 2.578, "youngs_modulus_gpa": 83.946, "mean_coordination": 4.194, "mean_bond_length_angstrom": 1.718, "formation_energy_ev_per_atom": -3.027, "static_dielectric_constant": 5.747, "refractive_index": 1.55, "tauc_gap_ev": 6.367, "bulk_modulus_gpa": 50.844, "shear_modulus_gpa": 34.268, "electronic_dielectric_constant": 2.374, "hse06_gap_between_levels_at_gamma_ev": 5.617, "failures": [], "structure_from_the_learned_potential": {"cubic_cell_side_angstrom": 10.915, "positions_angstrom": {"Al": [[6.503, 1.967, 5.963], [6.598, 2.864, 1.719], [9.154, 0.993, 0.302], [7.599, 7.179, 7.784], [5.61, 4.778, 8.861], [4.195, 1.188, 0.295], [3.485, 9.339, 9.419], [4.061, 3.084, 6.858], [7.905, 10.095, 8.579], [7.926, 8.506, 3.087], [10.773, 9.711, 2.068], [7.119, 1.986, 9.903], [4.337, 1.569, 3.597], [3.913, 4.066, 1.48], [7.212, 7.23, 10.323], [3.16, 9.996, 1.717], [10.163, 6.042, 6.367], [2.254, 1.12, 8.56]], "O": [[0.217, 7.35, 0.226], [5.747, 7.672, 0.272], [7.342, 0.751, 5.027], [3.669, 3.803, 8.596], [1.607, 4.964, 3.388], [3.534, 3.295, 3.086], [1.495, 9.294, 1.293], [3.605, 10.873, 8.393], [8.531, 6.71, 0.392], [2.907, 0.295, 4.545], [1.832, 8.84, 9.589], [6.572, 3.434, 9.276], [4.654, 5.533, 10.163], [4.383, 8.285, 8.409], [3.247, 4.428, 5.526], [10.66, 9.021, 5.528], [9.059, 7.422, 6.781], [3.816, 10.203, 0.055], [9.41, 2.79, 8.768], [7.848, 2.853, 6.596], [2.891, 1.875, 10.086], [5.285, 1.784, 7.419], [3.912, 6.84, 6.234], [7.748, 2.101, 0.666], [3.035, 7.373, 0.432], [2.093, 9.142, 5.277], [4.54, 9.297, 5.883], [5.516, 1.023, 9.941], [9.719, 10.567, 1.101], [4.895, 2.414, 5.183], [7.299, 10.094, 2.668], [10.378, 5.773, 2.128], [7.831, 8.412, 9.135], [0.869, 7.341, 3.826], [1.525, 2.694, 4.696], [0.837, 6.818, 6.445], [1.067, 3.56, 9.276], [0.564, 1.072, 8.732], [6.908, 7.102, 2.842], [8.842, 10.026, 7.136], [4.663, 5.746, 1.822], [6.264, 10.367, 8.001], [9.598, 8.259, 2.254], [8.212, 0.536, 9.688], [3.633, 0.806, 1.994], [2.411, 2.137, 7.049], [5.361, 5.562, 4.358], [10.619, 2.93, 6.532], [0.68, 0.556, 5.922], [6.167, 1.657, 2.904], [6.773, 4.42, 2.429], [4.999, 2.817, 0.883], [10.18, 5.441, 4.73], [9.278, 4.974, 7.36], [10.473, 2.091, 0.066], [3.626, 9.047, 3.109], [5.27, 4.61, 6.943], [6.33, 7.556, 6.7], [5.138, 10.824, 4.044], [8.212, 8.792, 4.747], [2.648, 4.221, 0.341], [0.572, 10.509, 3.417], [6.896, 6.089, 8.961]], "Si": [[2.453, 3.881, 4.176], [6.699, 0.26, 3.656], [9.117, 8.935, 6.028], [10.832, 2.385, 9.469], [5.191, 0.513, 8.409], [1.359, 10.584, 4.776], [4.567, 5.473, 5.743], [1.607, 8.141, 0.088], [0.236, 5.849, 3.539], [3.902, 9.813, 4.504], [9.193, 3.376, 7.262], [4.512, 6.661, 0.344], [9.859, 6.98, 1.19], [1.002, 2.12, 6.123], [6.061, 5.77, 2.902], [2.603, 3.538, 9.813], [0.954, 7.948, 5.334], [4.826, 8.056, 6.884]]}}, "structure_relaxed_by_dft": {"cubic_cell_side_angstrom": 10.88, "positions_angstrom": {"Al": [[6.472, 1.958, 5.945], [6.577, 2.855, 1.717], [9.127, 0.987, 0.309], [7.604, 7.119, 7.738], [5.578, 4.747, 8.832], [4.184, 1.175, 0.304], [3.48, 9.294, 9.396], [4.048, 3.068, 6.834], [7.9, 10.057, 8.554], [7.905, 8.501, 3.053], [10.743, 9.667, 2.059], [7.096, 1.977, 9.88], [4.299, 1.552, 3.592], [3.905, 4.057, 1.478], [7.18, 7.203, 10.272], [3.15, 9.948, 1.715], [10.136, 6.028, 6.349], [2.241, 1.099, 8.537]], "O": [[0.205, 7.31, 0.21], [5.726, 7.666, 0.262], [7.312, 0.745, 5.01], [3.675, 3.796, 8.571], [1.618, 4.958, 3.364], [3.528, 3.275, 3.076], [1.487, 9.258, 1.286], [3.594, 10.823, 8.367], [8.484, 6.666, 0.384], [2.886, 0.31, 4.534], [1.82, 8.812, 9.543], [6.565, 3.419, 9.237], [4.652, 5.496, 10.154], [4.389, 8.24, 8.401], [3.229, 4.417, 5.513], [10.663, 9.018, 5.509], [9.046, 7.418, 6.724], [3.811, 10.155, 0.058], [9.373, 2.803, 8.76], [7.814, 2.853, 6.569], [2.887, 1.863, 10.05], [5.271, 1.767, 7.397], [3.891, 6.831, 6.213], [7.729, 2.088, 0.674], [3.02, 7.342, 0.422], [2.11, 9.123, 5.254], [4.528, 9.287, 5.891], [5.503, 1.009, 9.919], [9.69, 10.508, 1.079], [4.86, 2.4, 5.175], [7.255, 10.074, 2.618], [10.336, 5.727, 2.112], [7.833, 8.366, 9.085], [0.864, 7.321, 3.8], [1.503, 2.694, 4.684], [0.855, 6.789, 6.424], [1.067, 3.553, 9.233], [0.549, 1.063, 8.709], [6.887, 7.097, 2.841], [8.837, 10.022, 7.114], [4.642, 5.74, 1.83], [6.257, 10.318, 7.983], [9.57, 8.218, 2.243], [8.193, 0.537, 9.656], [3.611, 0.794, 1.989], [2.399, 2.132, 7.039], [5.341, 5.545, 4.347], [10.582, 2.967, 6.531], [0.658, 0.568, 5.919], [6.126, 1.661, 2.901], [6.756, 4.416, 2.412], [4.983, 2.806, 0.874], [10.156, 5.411, 4.72], [9.205, 4.998, 7.352], [10.45, 2.087, 0.086], [3.609, 8.995, 3.106], [5.259, 4.594, 6.922], [6.325, 7.519, 6.663], [5.109, 10.776, 4.03], [8.216, 8.818, 4.704], [2.628, 4.209, 0.353], [0.557, 10.488, 3.4], [6.857, 6.065, 8.918]], "Si": [[2.446, 3.866, 4.158], [6.663, 0.259, 3.638], [9.108, 8.939, 5.997], [10.795, 2.384, 9.45], [5.179, 0.498, 8.385], [1.332, 10.56, 4.768], [4.55, 5.459, 5.731], [1.591, 8.107, 0.077], [0.237, 5.822, 3.518], [3.867, 9.77, 4.507], [9.141, 3.391, 7.259], [4.5, 6.644, 0.348], [9.816, 6.936, 1.177], [0.986, 2.132, 6.118], [6.043, 5.763, 2.898], [2.601, 3.531, 9.785], [0.973, 7.921, 5.311], [4.825, 8.031, 6.869]]}}, "run_times": ["melt and quench on the learned potential PET-MAD-S 1.6, 6 runs (99 atoms): 3,460 to 7,322 s each on 4 vCPUs (AMD EPYC, Intel Xeon).", "r²SCAN+rVV10 relaxation in VASP, 6 runs (99 atoms): 212 to 810 s each on 16 vCPUs (AMD EPYC, Intel Xeon).", "r²SCAN response to a field in VASP, 4 runs (99 atoms): 563 to 975 s each on 16 vCPUs (AMD EPYC, Intel Xeon).", "r²SCAN+rVV10 force constants in VASP, 4 runs (99 atoms): 363 to 552 s each on 16 vCPUs (AMD EPYC, Intel Xeon).", "r²SCAN+rVV10 elastic constants in VASP, 6 runs (99 atoms): 612 to 950 s each on 16 vCPUs (AMD EPYC, Intel Xeon).", "HSE06 levels in VASP, 4 runs (99 atoms): 80 to 132 s each on 16 vCPUs (AMD EPYC, Intel Xeon).", "r²SCAN optical spectrum in VASP, 4 runs (99 atoms): 340 to 632 s each on 16 vCPUs (AMD EPYC, Intel Xeon)."]}